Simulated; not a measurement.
{"formula": "MgCd3S4", "space_group": "P-43m", "property": "dielectric response", "method": {"name": "r²SCAN perturbation theory for the field, and r²SCAN+rVV10 finite displacements for the vibrations, at 0 K", "program": "dft", "known_error": "In our tests against measurements, in r²SCAN, electronic permittivities of main-group and closed-shell compounds were typically 4% too high (65 crystals), and static ones under 20 were 4% off (85, mostly measured at room temperature)."}, "notes": ["The indices and the reflectance, at normal incidence, hold well below the gap and above the vibrations, and the polarisability is by Clausius and Mossotti's relation.", "Tensors have x along a and y in the plane of a and b, and a Born tensor is that of the atom at its site's listed position, with a row for each direction of the field.", "The listed frequencies are harmonic, at Γ and transverse, with each degenerate set given once. Stability away from Γ wasn't calculated.", "The static permittivity is for a cell that keeps its shape, so it leaves out any part from a piezoelectric strain.", "The remaining notes are on the crystal's structure and ground state.", "The gap in r²SCAN+rVV10 is typically 20 to 30% too narrow, by our tests."], "structure": {"cell": {"a": 5.798}, "sites": [["Mg", "1a", 0, 0, 0], ["Cd", "3c", 0, 0.5, 0.5], ["S", "4e", 0.2435, 0.2435, 0.2435]], "relaxed_in": "r²SCAN+rVV10", "starting_structure": "a calculated one from the Alexandria database"}, "values": {"static_permittivity": 8.09, "electronic_permittivity": 4.95, "ionic_permittivity": 3.14, "refractive_index": 2.22, "principal_refractive_indices": [2.225, 2.225, 2.225], "birefringence": 0.0, "reflectance_below_the_gap": 0.144, "electronic_polarisability_Å3_per_formula_unit": 26.4, "static_permittivity_tensor": [[8.09, 0, 0], [0, 8.09, 0], [0, 0, 8.09]], "electronic_permittivity_tensor": [[4.95, 0, 0], [0, 4.95, 0], [0, 0, 4.95]], "born_charges_e": [{"site": "Mg", "mean": 1.92}, {"site": "Cd", "mean": 2.14, "tensor": [[2.22, 0, 0], [0, 2.09, 0], [0, 0, 2.09]]}, {"site": "S", "mean": -2.08, "tensor": [[-2.08, 0.06, 0.06], [0.06, -2.08, 0.06], [0.06, 0.06, -2.08]]}], "infrared_active_frequencies_cm-1": [74, 190, 251, 339], "permittivity_that_each_adds": [0.14, 0.55, 1.85, 0.6], "other_optical_frequencies_cm-1": [52, 277, 290, 292], "highest_polar_longitudinal_frequency_cm-1": 369}, "ground_state": {"method": "r²SCAN+rVV10", "program": "dft", "energy_above_hull_meV_per_atom": 17, "magnetic_order": "none"}, "notes_on_the_results": {"notes": ["Of the 3.14 that the ions add to the mean permittivity, 1.85 comes from the vibration at 251 cm⁻¹ (kinetic energy 80% S and 16% Cd), 0.60 from that at 339 cm⁻¹ (58% Mg and 42% S) and 0.55 from that at 190 cm⁻¹ (51% Cd, 30% S and 19% Mg). The lowest vibration that adds 0.1 or more is at 74 cm⁻¹ (65% Cd, 21% S and 14% Mg), and adds 0.14. The polar vibrations' mean frequency, weighted by what each adds and taken over inverse squares, is 204 cm⁻¹.", "The lowest optical vibration's kinetic energy is 87% Cd and 13% S, and the highest one's 58% Mg and 42% S."]}, "run_times": {"this_property": ["r²SCAN+rVV10 finite-difference Γ-point phonons with their ground state (8 atoms, 5×5×5 k-mesh): 48 s on 16 vCPUs (AMD EPYC).", "r²SCAN DFPT permittivity and Born charges with their ground state (8 atoms, 5×5×5 k-mesh, 6×6×6 k-mesh for the field's response in a reduced basis): 1.7 min on 4 vCPUs (AMD EPYC).", "Together these used 19 vCPU-minutes."]}}